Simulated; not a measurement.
{"formula": "Sc4ZnSnO", "space_group": "Cmcm", "property": "orbital make-up of the electronic states", "method": {"name": "r²SCAN, with Löwdin's projections of the states", "program": "our DFT code", "known_error": "In our tests on 61 crystals, our DFT code and VASP agreed within 0.05 eV on a centre and 1 point on a share nine times in ten, but another choice of orbitals often changes a share by 10 to 60% of itself, and typically moves a centre by 0.1 eV, or by 0.3 for an early metal's d and 0.7 for a metal's p."}, "notes": ["Our DFT code projects the states on free atoms' orbitals, made orthogonal by Löwdin's method, and our own script averages over energy, so counts and shares are approximate.", "A shell's centre is the mean energy of the middle 80% of its filled states, over all its element's atoms, and its marks are the means around their 10% and 90% points. Its count includes its share of the bonds, so a formally empty shell has one too.", "What a shell has below the lowest energy that is counted, as in the 2s bands of N, O and F, is left out, so its count can be short.", "In our tests against measurement (in arXiv:1505.05245 and arXiv:2007.11150), r²SCAN put the d states of Zn and Cd 1.6 to 3.2 eV too high.", "Energies are from the Fermi level, and states are counted down to −12 eV, or −17 for Zn 3d and Sn 5s. A shell may have gaps between its marks, so its centre is a mean and needn't be a level. Weight in a distant band can pull a mark far out, and the centre too.", "Densities of states are of both spins, and are converged to about 5%, except beside narrow peaks and in dips. Those at the Fermi level are averaged over about 0.1 eV, so beside a steep edge they take in its tail.", "The rest of the states lies in shells that aren't named, such as most elements' outer s, or in no orbital, as between the atoms. Most metals' empty p shells aren't projected on, so their neighbours' counts and shares take in part of that weight.", "The d shell of Sc is wide enough to take in part of the neighbours' states, so its weight in the filled states and at the Fermi level can be too high.", "These states are calculated without spin–orbit coupling, which would split Sn 5p."], "values": {"filled_shells": {"Sc 3d": {"electrons_per_atom": 1.9, "centre_eV": -1.96, "lower_mark_eV": -6.6, "upper_mark_eV": -0.4}, "Zn 3d": {"electrons_per_atom": 9.9, "centre_eV": -7.0, "lower_mark_eV": -7.1, "upper_mark_eV": -6.9}, "Sn 5s": {"electrons_per_atom": 1.4, "centre_eV": -8.0, "lower_mark_eV": -8.6, "upper_mark_eV": -5.6}, "Sn 5p": {"electrons_per_atom": 3.5, "centre_eV": -2.52, "lower_mark_eV": -3.9, "upper_mark_eV": -1.4}, "O 2p": {"electrons_per_atom": 4.9, "centre_eV": -6.82, "lower_mark_eV": -7.6, "upper_mark_eV": -6.0}}, "states_at_the_fermi_level_per_eV_per_atom": 0.32, "mean_states_per_eV_per_atom_in_ranges_from_the_fermi_level": {"−1.5 to 0 eV": 0.57, "−0.3 to 0 eV": 0.24, "0 to 0.3 eV": 0.89, "0 to 1.5 eV": 0.96}, "shares_at_the_fermi_level_percent": {"Sc 3d": 83, "Sn 5p": 2, "O 2p": 1, "the rest": 14}, "states_at_the_fermi_level_per_eV_per_atom_of_its_element": {"Sc 3d": 0.47, "Zn 3d": 0.008, "Sn 5s": 0.005, "Sn 5p": 0.054, "O 2p": 0.015}}, "structure": {"cell": {"a": 6.022, "b": 14.915, "c": 6.036}, "sites": [["Sc", "4c", 0, 0.0756, 0.25], ["Sc", "4c", 0, 0.4094, 0.25], ["Sc", "8d", 0.25, 0.25, 0], ["Zn", "4c", 0, 0.8821, 0.25], ["Sn", "4c", 0, 0.6059, 0.25], ["O", "4c", 0, 0.2523, 0.25]], "relaxed_in": "r²SCAN", "starting_structure": "a calculated one from the Alexandria database"}, "ground_state": {"method": "r²SCAN", "program": "our DFT code", "energy_above_hull_meV_per_atom": 96, "magnetic_order": "none"}, "notes_on_the_results": {"notes": ["Within 1.5 eV of the Fermi level the density of states, per eV and atom and averaged over about 0.1 eV, is highest (1.42) at −0.95 eV. It stays above half of that from −1.13 to −0.78 eV. Within 1.5 eV of the Fermi level it is lowest (0.12) at the lower end of that range."]}, "run_times": {"this_property": ["Our DFT code, r²SCAN single point with density of states (14 atoms, 294 k-points, 1,584-point k-mesh for the density of states): 89 s on 16 vCPUs (Intel Xeon)."]}}